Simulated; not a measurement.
{"material": "amorphous SiO₂/largely crystalline HfO₂ with an oxide layer of Th", "family": "dipole layers between amorphous silica and largely crystalline hafnia", "design": {"dopant": "Th", "codopant": null, "share": 50}, "added_cations_1e14_per_cm2": {"Th": 7.26}, "method": "Learned potentials made this structure. NEP89 quenched the two films, and PET-MAD relaxed them, and then, with every mass set to 25 u, melted the middle of the stack at 5000 K, held it at 3200 K for 4.5 ps, cooled it to 1400 K in 9 ps and then to 100 K, and relaxed it. r²SCAN at 500 eV (PAW, Γ point, dipole correction) then relaxed it for up to 12 steps, towards 0.12 eV/Å. Atoms tagged 0 stayed where the potentials put them, and those tagged 2 moved as one body. The undoped stacks' and crystalline oxides' values were calculated beforehand in the DFT code, with the same PAW files. A threshold shift is the vacuum step of a blank, which is the same stack with a layer of HfO₂, less this stack's.", "check_against_measurements": "This method missed its check: for six elements, differences between mean shifts were 0.32 V off, where 0.25 was allowed and predicting no change gives 0.44. That supports a large change's direction, and not its size. The other quantities are unchecked. No measured shift was compared for Th.", "limits": "There is no silicon channel, gate metal or fixed charge, and the layer was put at the interface by hand. The potentials have no explicit long-range electrostatics. PET-MAD's energies favour large dipoles more than r²SCAN's do, so it probably exaggerates differences between layers. The slab's free faces can set its gap. The melt's height is fixed by an assumed volume for each oxide, which the added thickness mostly repeats.", "note": "This is one small glass. Its step scatters from glass to glass by 0.6 to 1.2 V, depending on the layer, so only the mean of many is a prediction. A state's shares are as the DFT code divides it among the atoms, and another division would give other shares.", "zero_of_the_shifts": "The blank only adds HfO₂ to HfO₂, which should shift nothing, yet its vacuum step lies 0.26 ± 0.05 V from that of the stack with no layer, for an unknown cause. So the zero of these shifts is unsure by about that much, and those from the blank were mostly more negative than the measured ones.", "threshold_shift_of_all_cells_V": {"mean": -0.469, "standard_error": 0.066, "cells": 127, "mean_from_the_stack_with_no_layer": -0.197}, "r2SCAN": {"vacuum_step_hafnia_less_silica_eV": -0.556, "slab_gap_eV": 3.976, "highest_filled_state_shares": {"O": 0.95, "Si": 0.0, "Hf": 0.05, "Th": 0.0}, "lowest_empty_state_shares": {"O": 0.52, "Si": 0.01, "Hf": 0.34, "Th": 0.13}, "threshold_shift_V": -1.305, "largest_force_left_eV_per_angstrom": 0.243, "dopants": {"Th": {"effective_coordination_number": 5.38, "oxygen_bond_angstrom": 2.326, "share_of_its_oxygens_on_Si": 0.23, "share_of_its_oxygens_on_Hf": 0.58}}, "Si_O_Si_bridges": 44, "oxygens_on_one_Si": 8, "O_O_bonds": 0}, "structure_from_the_learned_potentials": {"cell_angstrom": [10.5, 10.5, 30.0], "elements": "O O O O Si O Si O O O O O Si O O Si Si Si O Si Si O O O Si O Si O O Si O O O Si O O O O O Si Si O O Si O O O O O Si Si O O O O O O Si Si O Si O O O Si Si O O Si O O Si O Hf Hf O O O O O O O O O O O O Hf O O Hf Hf O O O Hf Hf O O Hf O Hf Hf O Hf Hf Hf Hf O O Hf O Hf O O O O O O O O O O Hf O O O O Hf Hf Hf Hf O O O O Hf O Hf O O Hf O O Th O O Th O Th O O O O Th O O Th Th O O Th O O O Th O O", "tags": "010011110010000101000110111100010010000011101100100010111111000110101101212112222211122112221222111211121121112222121111211121222112122222212111111111111111111111111111", "positions_angstrom": [[7.958, 3.794, 7.738], [6.278, 8.785, 10.131], [5.118, 6.359, 5.438], [9.864, 5.05, 6.187], [2.949, 9.577, 9.675], [0.786, 2.731, 9.817], [3.049, 4.322, 11.368], [6.129, 10.335, 12.636], [9.252, 0.925, 7.889], [0.346, 1.408, 5.756], [4.628, 4.015, 11.844], [6.62, 9.999, 7.752], [1.799, 3.466, 8.7], [5.679, 4.941, 7.526], [5.818, 0.955, 5.579], [9.329, 7.473, 12.386], [1.825, 1.175, 6.434], [6.756, 7.427, 10.871], [1.164, 7.209, 6.644], [4.845, 2.131, 6.129], [5.746, 4.946, 5.894], [6.306, 3.7, 9.774], [6.511, 2.264, 11.934], [1.703, 10.051, 6.439], [0.892, 1.288, 10.588], [2.878, 5.951, 11.354], [8.159, 4.824, 13.247], [9.292, 5.974, 13.087], [5.318, 7.782, 7.767], [0.31, 5.913, 7.218], [3.46, 8.271, 6.093], [7.238, 3.992, 17.475], [8.858, 8.914, 8.918], [5.643, 9.071, 8.701], [3.295, 8.565, 10.944], [2.117, 8.838, 8.518], [7.311, 4.863, 5.429], [4.976, 3.59, 5.377], [1.847, 2.175, 7.722], [2.095, 8.552, 6.919], [9.13, 7.401, 9.442], [0.226, 0.711, 17.058], [7.691, 0.521, 10.245], [9.296, 1.217, 6.26], [6.333, 7.656, 16.147], [2.992, 3.872, 9.763], [4.357, 10.012, 9.018], [9.771, 6.56, 8.244], [7.701, 6.676, 9.784], [6.4, 3.652, 8.21], [5.002, 7.804, 6.167], [8.697, 2.614, 5.683], [9.948, 7.401, 10.854], [8.28, 0.032, 5.71], [10.258, 0.247, 10.118], [8.559, 0.816, 12.7], [2.165, 3.738, 12.562], [8.931, 0.034, 9.24], [7.198, 0.755, 11.805], [9.699, 4.208, 16.454], [6.719, 10.214, 6.114], [3.318, 1.574, 5.856], [5.481, 2.404, 7.639], [0.848, 1.466, 12.154], [8.863, 1.988, 13.776], [8.514, 4.124, 6.241], [2.304, 0.413, 10.305], [6.064, 8.851, 5.49], [6.143, 3.714, 11.328], [7.7, 7.802, 12.151], [1.253, 4.799, 7.951], [3.88, 7.161, 11.677], [6.341, 2.436, 22.799], [9.074, 9.513, 20.473], [7.805, 2.433, 24.192], [2.073, 7.085, 14.994], [7.828, 4.316, 20.508], [1.088, 5.936, 22.802], [1.088, 9.44, 22.799], [1.09, 2.439, 22.809], [9.063, 9.449, 22.601], [3.852, 7.69, 24.558], [7.466, 2.041, 19.381], [9.957, 6.928, 16.059], [4.472, 9.412, 15.188], [6.658, 4.181, 24.621], [3.815, 9.45, 22.602], [8.939, 2.636, 20.571], [4.705, 9.504, 18.591], [3.85, 4.188, 24.568], [5.228, 7.684, 23.092], [7.81, 5.933, 24.19], [2.176, 3.303, 15.37], [1.413, 7.689, 24.611], [9.066, 2.437, 22.61], [5.222, 0.686, 23.091], [3.639, 3.552, 17.385], [4.693, 2.399, 16.126], [8.838, 9.682, 15.613], [10.472, 0.689, 23.094], [5.011, 0.418, 20.857], [1.104, 7.968, 18.999], [1.736, 2.036, 13.846], [6.663, 7.684, 24.617], [3.984, 5.846, 20.466], [3.894, 9.248, 20.4], [7.81, 9.438, 24.188], [5.928, 0.535, 19.007], [7.355, 9.834, 19.815], [10.083, 0.778, 20.787], [2.56, 5.936, 24.188], [6.337, 9.435, 22.802], [2.559, 2.437, 24.196], [9.098, 4.188, 24.565], [2.696, 7.441, 20.025], [1.406, 0.686, 24.62], [0.126, 6.08, 19.007], [2.434, 4.637, 20.344], [5.032, 7.618, 20.978], [5.241, 4.359, 20.987], [9.097, 0.685, 24.566], [1.967, 8.272, 17.267], [10.118, 2.608, 18.904], [9.104, 5.939, 20.415], [6.655, 0.686, 24.617], [10.05, 7.738, 20.924], [3.848, 0.689, 24.564], [1.409, 4.19, 24.623], [10.475, 7.689, 23.089], [6.206, 3.844, 19.263], [0.917, 0.864, 18.846], [10.474, 4.186, 23.097], [7.927, 6.509, 18.951], [9.065, 5.939, 22.605], [9.102, 7.69, 24.558], [3.817, 5.934, 22.605], [2.559, 9.441, 24.186], [3.815, 2.441, 22.61], [5.222, 4.182, 23.096], [2.043, 5.011, 17.436], [6.339, 5.932, 22.806], [1.082, 4.232, 19.095], [4.054, 7.672, 13.184], [4.33, 5.063, 15.728], [0.943, 5.212, 15.412], [10.145, 8.415, 13.352], [6.904, 0.578, 17.133], [3.798, 9.996, 13.159], [10.19, 1.842, 14.677], [6.779, 9.804, 15.351], [7.28, 4.908, 14.597], [2.158, 2.485, 18.446], [7.086, 4.826, 12.012], [10.168, 9.403, 18.81], [7.992, 6.03, 16.771], [10.304, 4.214, 20.897], [5.34, 6.694, 11.115], [0.435, 9.031, 15.442], [5.188, 3.43, 14.459], [2.05, 9.926, 19.699], [4.936, 2.422, 18.684], [8.772, 2.148, 16.896], [7.56, 1.978, 14.807], [8.993, 3.453, 13.091], [1.903, 10.473, 14.266], [3.962, 7.382, 16.156], [4.661, 5.095, 18.528], [3.785, 1.715, 13.516]]}, "structure_after_r2SCAN": {"cell_angstrom": [10.5, 10.5, 30.0], "elements": "O O O O Si O Si O O O O O Si O O Si Si Si O Si Si O O O Si O Si O O Si O O O Si O O O O O Si Si O O Si O O O O O Si Si O O O O O O Si Si O Si O O O Si Si O O Si O O Si O Hf Hf O O O O O O O O O O O O Hf O O Hf Hf O O O Hf Hf O O Hf O Hf Hf O Hf Hf Hf Hf O O Hf O Hf O O O O O O O O O O Hf O O O O Hf Hf Hf Hf O O O O Hf O Hf O O Hf O O Th O O Th O Th O O O O Th O O Th Th O O Th O O O Th O O", "tags": "010011110010000101000110111100010010000011101100100010111111000110101101212112222211122112221222111211121121112222121111211121222112122222212111111111111111111111111111", "positions_angstrom": [[7.958, 3.794, 7.738], [6.285, 8.761, 10.125], [5.118, 6.359, 5.438], [9.864, 5.05, 6.187], [2.948, 9.584, 9.67], [0.774, 2.739, 9.799], [3.089, 4.314, 11.366], [6.239, 10.3, 12.633], [9.252, 0.925, 7.889], [0.346, 1.408, 5.756], [4.667, 3.992, 11.834], [6.62, 9.999, 7.752], [1.799, 3.466, 8.7], [5.679, 4.941, 7.526], [5.818, 0.955, 5.579], [9.358, 7.503, 12.321], [1.825, 1.175, 6.434], [6.768, 7.373, 10.813], [1.164, 7.209, 6.644], [4.845, 2.131, 6.129], [5.746, 4.946, 5.894], [6.316, 3.655, 9.764], [6.564, 2.246, 11.924], [1.703, 10.051, 6.439], [0.908, 1.297, 10.575], [2.897, 5.937, 11.313], [8.328, 4.813, 13.089], [9.451, 5.962, 12.911], [5.318, 7.782, 7.767], [0.31, 5.913, 7.218], [3.46, 8.271, 6.093], [7.413, 3.899, 17.153], [8.858, 8.914, 8.918], [5.643, 9.071, 8.701], [3.3, 8.535, 10.889], [2.117, 8.838, 8.518], [7.311, 4.863, 5.429], [4.976, 3.59, 5.377], [1.847, 2.175, 7.722], [2.095, 8.552, 6.919], [9.143, 7.412, 9.426], [0.572, 0.686, 16.888], [7.685, 0.514, 10.204], [9.296, 1.217, 6.26], [6.544, 7.523, 16.287], [3.005, 3.845, 9.762], [4.357, 10.012, 9.018], [9.771, 6.56, 8.244], [7.734, 6.653, 9.735], [6.4, 3.652, 8.21], [5.002, 7.804, 6.167], [8.697, 2.614, 5.683], [9.991, 7.458, 10.805], [8.28, 0.032, 5.71], [10.27, 0.253, 10.114], [8.674, 0.825, 12.575], [2.199, 3.773, 12.58], [8.946, 0.029, 9.24], [7.259, 0.734, 11.783], [10.015, 4.201, 16.442], [6.719, 10.214, 6.114], [3.318, 1.574, 5.856], [5.481, 2.404, 7.639], [0.92, 1.486, 12.138], [9.008, 1.995, 13.632], [8.514, 4.124, 6.241], [2.304, 0.433, 10.244], [6.064, 8.851, 5.49], [6.174, 3.691, 11.314], [7.705, 7.721, 12.109], [1.253, 4.799, 7.951], [3.946, 7.127, 11.553], [6.521, 2.477, 22.631], [9.284, 9.593, 20.328], [7.986, 2.475, 24.024], [2.548, 6.822, 15.006], [8.026, 4.278, 20.618], [1.268, 5.977, 22.634], [1.269, 9.482, 22.631], [1.271, 2.48, 22.641], [9.244, 9.49, 22.433], [4.032, 7.731, 24.39], [7.68, 2.233, 19.207], [10.14, 6.915, 15.774], [4.613, 9.189, 15.248], [6.838, 4.223, 24.453], [3.995, 9.492, 22.434], [9.175, 2.644, 20.415], [4.983, 9.697, 18.412], [4.031, 4.229, 24.401], [5.408, 7.726, 22.924], [7.991, 5.974, 24.023], [2.316, 3.235, 15.326], [1.594, 7.73, 24.443], [9.247, 2.478, 22.442], [5.402, 0.728, 22.923], [3.892, 3.525, 17.251], [4.789, 2.194, 16.053], [8.926, 9.936, 15.652], [10.652, 0.73, 22.926], [5.171, 0.51, 20.721], [1.254, 7.992, 18.848], [1.929, 1.973, 13.805], [6.844, 7.725, 24.449], [4.157, 5.894, 20.277], [4.137, 9.316, 20.18], [7.991, 9.479, 24.02], [6.111, 0.804, 18.933], [7.592, 10.084, 19.72], [10.325, 0.809, 20.668], [2.741, 5.977, 24.02], [6.518, 9.477, 22.634], [2.739, 2.479, 24.028], [9.278, 4.229, 24.397], [3.13, 7.48, 19.337], [1.587, 0.727, 24.452], [0.18, 6.131, 18.768], [2.543, 4.786, 20.06], [5.186, 7.682, 20.827], [5.435, 4.441, 20.789], [9.278, 0.727, 24.398], [1.915, 8.308, 17.065], [10.34, 2.568, 18.727], [9.257, 5.901, 20.286], [6.835, 0.728, 24.449], [10.198, 7.745, 20.733], [4.029, 0.73, 24.397], [1.59, 4.231, 24.455], [10.656, 7.73, 22.921], [6.579, 4.157, 19.113], [1.183, 0.9, 18.681], [10.655, 4.227, 22.929], [7.836, 6.03, 18.863], [9.245, 5.98, 22.437], [9.283, 7.731, 24.39], [3.998, 5.975, 22.437], [2.74, 9.482, 24.018], [3.996, 2.482, 22.442], [5.403, 4.224, 22.928], [2.326, 5.114, 17.239], [6.519, 5.973, 22.638], [1.23, 4.294, 18.783], [4.271, 7.62, 13.018], [4.665, 4.852, 15.729], [1.15, 5.176, 15.147], [10.105, 8.482, 13.3], [7.087, 0.726, 17.097], [3.967, 9.86, 13.228], [10.304, 1.845, 14.575], [6.793, 9.657, 15.606], [7.542, 4.928, 14.485], [2.372, 2.531, 18.3], [7.152, 4.802, 11.954], [10.335, 9.454, 18.646], [8.259, 5.905, 16.577], [10.502, 4.257, 20.672], [5.355, 6.596, 10.915], [0.454, 9.144, 15.38], [5.5, 3.245, 14.446], [2.227, 9.894, 19.604], [5.206, 2.69, 18.587], [8.979, 2.08, 16.741], [7.704, 2.061, 14.659], [9.154, 3.442, 12.904], [2.02, 10.415, 14.202], [4.085, 7.085, 16.516], [4.926, 5.369, 18.366], [3.926, 1.638, 13.442]]}, "run_times": ["melt and quench of 2 cells with the learned potential PET-MAD, 64 runs (168 atoms): 2,776 to 5,001 s each on 4 vCPUs (AMD EPYC, Intel Xeon).", "r²SCAN relaxation, 127 runs (168 atoms): 162 to 802 s each on 16 vCPUs (AMD EPYC, Intel Xeon).", "HSE06 single point, 4 runs (168 atoms): 509 to 933 s each on 16 vCPUs (AMD EPYC, Intel Xeon)."]}